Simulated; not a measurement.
{"formula": "Sc3MgC", "space_group": "Pm-3m", "property": "phonon-limited electrical resistivity", "method": {"name": "An attempt at harmonic phonons and their coupling to the electrons by linear response in r²SCAN, without spin–orbit coupling, and then at the Boltzmann equation, whose result our own script scales to the converged plasma energy", "program": "dft", "known_error": "In our tests it gave 0.35 to 1.6 times the measured resistivities of 37 compounds, and typically 0.85 times."}, "caution": "Some of these results are doubtful; see the notes after them.", "structure": {"cell": {"a": 4.608}, "sites": [["Sc", "3c", 0, 0.5, 0.5], ["Mg", "1a", 0, 0, 0], ["C", "1b", 0.5, 0.5, 0.5]], "relaxed_in": "r²SCAN", "starting_structure": "a calculated one, made by putting other elements into a structure from the Materials Project or the Crystallography Open Database and relaxing it with the learned potential PET-OMat"}, "values": {"resistivity_300K_microohm_cm": null}, "ground_state": {"method": "r²SCAN", "program": "dft", "energy_above_hull_meV_per_atom": 0, "magnetic_order": "ferromagnetic"}, "notes_on_the_results": {"notes": ["No value is given. The ground state has moments, which a run in PBEsol didn't keep, and this calculation is of the crystal without them.", "The run's numbers follow all the same. They may be far off.", "The DFT code relaxed the crystal again in r²SCAN, where its volume is 0.1% larger. Linear response gave its harmonic phonons and their coupling to the electrons, on a mesh that stands for a supercell 14 Å wide. The electrons' smearing of 0.4 eV, with which the phonons were calculated, can hide a weak charge-density wave. For the sums over the Fermi surface, the phonons and their coupling were interpolated onto a much denser mesh.", "By the Boltzmann equation, phonons give a perfect crystal 86.8 μΩ cm at 300 K.", "Carriers, in r²SCAN: a plasma energy of 2.25 eV, 1.14 states per eV per atom at the Fermi level, and a root mean square speed of 0.18 × 10⁶ m/s. The density of states is averaged over much less than 0.1 eV, and a mean over that range differs from it.", "Scattering: λ = 0.36, and λ_tr = 0.40 with each collision counted by how much it turns the current. Half of λ_tr comes from phonons under 20.6 meV. The lifetime, by Drude's formula, is 11.1 fs.", "In μΩ cm, the resistivity is 1207 λ_tr over the square of the plasma energy in eV, times 0.91 for how fully 300 K excites the phonons, and times 0.99 for the rest: the current favours the states that scatter least, and the bands change within kT of the Fermi level. With only the temperature and the phonons' excitation changed, as in Ziman's formula, it rises by 0.389% per K at 300 K, and falls to 11.0 μΩ cm at 77 K, where that formula errs high. Half of the resistivity at 77 K comes from phonons under 14.7 meV.", "The mean free path, weighted by the current, is 2.44 nm. That is so short that a real crystal's resistivity would begin to saturate, below this value. A square wire 8 nm wide along an edge of the cubic cell would have 96.5 μΩ cm, if its walls scatter every electron diffusely. Wires in other directions may differ: in our two tests on cubic metals, they gave up to 7% more in NiAl, and about twice as much in ReO₃.", "By Drude's formula, the resistivity is scaled from the plasma energy on the Fermi surface's mesh to the converged one. The mean free path isn't scaled, and its change with the mesh isn't given. With an eighth of the points on the mesh for the Fermi surface, the resistivity comes out within 1%, and the wire's differs by under 1%. The full mesh's density of states is within 3% of the converged one. The phonons' own mesh wasn't refined. The phonons were calculated directly at none of the wavevectors that would double the primitive cell, so an instability there could be missed.", "The Fermi level lies on a narrow peak, where the density of states is 26% above its mean over about 0.2 eV either way. The smeared phonons don't feel that peak, and scattering would wash it out, so λ may be too high. Spin fluctuations are left out, and if they are strong here they would add to the resistivity.", "The remaining notes are on the crystal's structure and ground state.", "DFT often gives a metal weak moments that the real one lacks, so this one's may not be real."]}, "run_times": {"this_property": ["r²SCAN single point, 2 runs (5 atoms): 3 s (5×5×5 k-mesh) and 5 s (11×11×11 k-mesh) on 4 vCPUs (Intel Xeon).", "r²SCAN relaxation (5 atoms, 500 k-points, 4 steps): 5 s on 4 vCPUs (Intel Xeon).", "r²SCAN DFPT electron–phonon coupling with its ground state, Boltzmann resistivity and Eliashberg equations (5 atoms, 9×9×9 k-mesh, 3×3×3 q-mesh, 22×22×22 fine k- and q-mesh): 4.0 min on 16 vCPUs (Intel Xeon).", "Together these used 65 vCPU-minutes."]}}